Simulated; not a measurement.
{"formula": "MgTe", "space_group": "F-43m", "property": "Seebeck coefficient against doping and temperature", "of": {"carriers": "electrons"}, "method": {"name": "Boltzmann equation at a constant relaxation time, on HSE06's bands with spin–orbit coupling, as our own script fitted them to its levels and r²SCAN's", "program": "The DFT code and BoltzTraP2 26.3.1"}, "notes": ["BoltzTraP2 interpolated the bands from 82 k-points that symmetry leaves distinct, and misses further points near the edges by about 1 meV.", "Each mass is that of one parabolic band with as many electrons and the same conductivity or Seebeck coefficient.", "While one sign of carrier conducts, the coefficient depends on how the relaxation time changes with energy, and not on its length. The second set of values has scattering in proportion to the density of states, which in doped crystals missed measurements by more, nearly always falling short, and sometimes had the wrong sign.", "Doping only moves the Fermi level in the static crystal's bands, which is crude at 10²¹ per cm³. Phonon drag and polarons are left out, and whether the crystal can be so doped or so heated isn't calculated.", "The remaining notes are on the crystal's structure and ground state.", "The gap in r²SCAN+rVV10 is typically 20 to 30% too narrow, by our tests.", "With spin–orbit coupling a gap in r²SCAN+rVV10 is usually too narrow, so it needn't be nearer the real one than the gap without."], "caution": "Some of these results are doubtful; see the notes after them.", "structure": {"cell": {"a": 6.441}, "sites": [["Mg", "4a", 0, 0, 0], ["Te", "4c", 0.25, 0.25, 0.25]], "relaxed_in": "r²SCAN+rVV10", "starting_structure": "a calculated one from the Open Quantum Materials Database"}, "values": {"net_doping_per_cm3": [1e+18, 1e+19, 1e+20, 1e+21], "seebeck_coefficient_microvolt_per_K": {"300 K": [-279, -113, -76, null], "600 K": [-402, -226, -136, null], "900 K": [-514, -327, -190, null]}, "seebeck_coefficient_with_scattering_by_density_of_states_microvolt_per_K": {"300 K": [-228, -71, 27, null], "600 K": [-314, -128, 4, null], "900 K": [-380, -189, -37, null]}, "conductivity_over_relaxation_time_1e18_per_ohm_m_s": {"300 K": [0.15, 1.4, 10, null], "600 K": [0.13, 1.3, 9.5, null], "900 K": [0.11, 1.1, 8.9, null]}, "fermi_level_above_the_conduction_band_bottom_eV": {"300 K": [-0.01, 0.08, 0.26, null], "600 K": [-0.1, 0.04, 0.23, null], "900 K": [-0.22, -0.04, 0.19, null]}, "conductivity_mass_in_electron_masses": {"300 K": [0.19, 0.2, 0.28, null], "600 K": [0.21, 0.23, 0.3, null], "900 K": [0.26, 0.27, 0.32, null]}, "seebeck_mass_in_electron_masses": {"300 K": [0.19, 0.19, 0.57, null], "600 K": [0.25, 0.28, 0.57, null], "900 K": [0.39, 0.42, 0.63, null]}, "highest_power_factor_over_relaxation_time_1e10_W_per_m_K2_s": {"300 K": 6.8, "600 K": 23, "900 K": 50}, "doping_at_that_power_factor_per_cm3": {"300 K": 2e+20, "600 K": 4e+20, "900 K": 9e+20}, "seebeck_coefficient_at_that_power_factor_microvolt_per_K": {"300 K": -62, "600 K": -87, "900 K": -93}, "with_a_coefficient_of_at_least_100_microvolt_per_K": {"highest_power_factor_over_relaxation_time_1e10_W_per_m_K2_s": {"300 K": 1.8, "600 K": 23, "900 K": 49}, "doping_at_that_power_factor_per_cm3": {"300 K": 1e+19, "600 K": 3e+20, "900 K": 7e+20}, "seebeck_coefficient_at_that_power_factor_microvolt_per_K": {"300 K": -101, "600 K": -101, "900 K": -100}}, "gap_of_these_bands_eV": 3.05}, "ground_state": {"method": "r²SCAN+rVV10", "program": "dft", "energy_above_hull_meV_per_atom": 0, "magnetic_order": "none"}, "notes_on_the_results": {"notes": ["The bands are r²SCAN's, corrected by a fit to HSE06's own levels at 56 k-points. Near the edges the fit misses a point that is left out of it by about 1 meV, on average.", "The bands have a gap of 3.05 eV, against a gap of 2.90 eV in r²SCAN with spin–orbit coupling.", "Within 0.3 eV of their bottom, the conduction bands have minima at Γ (one valley) and at X (3 valleys, 0.22 eV higher). Valleys with a barrier of under 15 meV between them count as one.", "A null Seebeck coefficient at one doping is where the Fermi level would lie over 0.5 eV beyond the gap, which wasn't calculated.", "The highest power factor is sought among the dopings of 10¹⁷ to 10²¹ per cm³ that give the coefficient the carriers' own sign, and leave the Fermi level within 0.5 eV of the gap. At 900 K it is still rising at one of those limits. At 300, 600 and 900 K its coefficient is under 100 μV/K in size, so the carriers' own conduction of heat would leave a poor thermoelectric."], "on_the_method": {"known_error": "In our only tests with gaps over 1 eV in r²SCAN, on three oxides and TiCoSb, whose gaps reach 2.2 eV, it fell short of all 14 measured coefficients, typically by a third."}}, "run_times": {"this_property": ["r²SCAN single point, 2 runs (2 atoms): 3 s (5×5×5 k-mesh) and 4 s (8×8×8 k-mesh) on 4 vCPUs (Intel Xeon).", "r²SCAN single point with band energies, 2 runs (2 atoms, 5×5×5 k-mesh): 3 s (bands at 11 k-points) and 4 s (bands at 47 k-points) on 4 vCPUs.", "r²SCAN+SOC single point with band energies, 5 runs (2 atoms, 5×5×5 k-mesh): from 7 s (bands at 29 k-points) to 14 s (bands at 75 k-points) on 4 vCPUs, summing to 45 s.", "Gaussian-process model of a hybrid's correction to the bands, 3 runs: 1 s each on 4 vCPUs (AMD EPYC), summing to 3 s.", "HSE06+SOC single point with band energies, 2 runs (2 atoms, 4×4×4 k-mesh, light settings): 15 s (bands at 20 k-points) and 21 s (bands at 28 k-points) on 16 vCPUs (AMD EPYC).", "BoltzTraP2, band interpolation and Boltzmann transport (2 atoms, 10 bands, 82 irreducible k-points): 11 s on 4 vCPUs (AMD EPYC).", "BoltzTraP2, band interpolation and search for valleys (2 atoms, 10 bands, 82 irreducible k-points): 8 s on 4 vCPUs (AMD EPYC).", "Together these used 15 vCPU-minutes."]}}